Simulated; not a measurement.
{"material": "C49-TiSi₂ on CdSe(000-1)", "family": "semiconductors under one contact", "design": {"semiconductor": "CdSe", "face": "(000-1)", "contact": "C49-TiSi2"}, "name": "C49-TiSi₂ on CdSe(000-1)", "semiconductor": "CdSe", "semiconductor_face": "(000-1)", "contact": "C49-TiSi2", "contact_structure": "C49", "contact_space_group": "Cmcm", "spin": "none, so any magnetic order is left out", "terminating_element": null, "segregated_element": null, "method": "Periodic cells of alternating semiconductor and contact, each with two interfaces and its own orientation of the contact, which takes the strain. The learned potential PET-MAD chose each cell's endings and arrangement. Our DFT code then relaxed all but the semiconductor's middle in r²SCAN (PAW, 480 eV). A barrier joins r²SCAN's Fermi level to the bulk's HSE06 band edges through the electrostatic potential in that middle, with spin–orbit coupling in the valence edge. It is the named face's, and the interface energy is the mean of that face's and the opposite one's. The interface energy is against the bulk semiconductor and the strained contact, whose strain energy is the learned potential's, at the chemical potentials given, which are in the middle of any range that is left free, and against the pure element for any added atoms. That with no reservoir has each cell at the potentials that favour it least, of those that the two crystals allow. A relaxation has settled once its forces are under 0.12 eV/Å and the next step promises under 0.03 eV, or once they are under 0.35 eV/Å and two steps have gained under 0.03 eV.", "check_against_measurements": {"summary": "The calculated electron barriers were compared with 84 published values, for cleanly laid metals and a few silicides on 16 semiconductors, and their difference between two semiconductors under one contact was 0.42 eV off (root mean square), or 0.38 eV without two partly finished cases. Diamond, SiC, GaN and ZnO were then set aside, as their barriers had been 0.6 to 1.2 eV off in separate checks of changing the contact, and on the other eleven it was 0.30 eV off, against 0.58 eV for predicting none, with barriers that were 0.16 eV too low on average, and nearly 0.4 eV on ZnS, ZnTe and CdTe. The difference between two contacts on one III–V crystal was worse than predicting none, and so was that between two nitrides or other such compounds on Si or Ge. On Ge, counting a later comparison, six of the seven contacts that were calculated under 0.35 eV measure 0.49 to 0.60. The ordered alloys, InAs, GaSb, AlSb, AlP, BP, BAs, BeTe, CdSe, the polar faces of CdS, compound contacts on any of these but Si and Ge, hole barriers, interface energies and the effect of changing the face are unchecked.", "properties": {"electron barrier": {"bar": "missed, with an error in a change of 0.42 eV, against a bar of 0.40 and 1.50 for predicting no change, once two partly finished cases are counted", "least_change_taken_as_resolved": "0.45 eV"}}, "failed": {"a barrier's change between two contacts on one III–V crystal": "an error in a change of 0.22 eV, against a bar of 0.40 and 0.17 for predicting no change", "a barrier's change between two nitrides or other such compounds on Si or Ge": "an error in a change of 0.36 eV, against a bar of 0.40 and 0.26 for predicting no change"}}, "notes": ["on this polar face the barrier is rough, as the potential's slope in the semiconductor's middle is followed in a straight line to the face", "every interface is clean and at 0 K; the search lets the outer 3 to 4 Å of each crystal mix, which for a reactive metal can take up most or all of the contact, as that may be only 11 Å thick", "the search is short and can miss the lowest arrangement, and the barriers have no image lowering or band bending", "the k-mesh is shifted to leave out the zone's centre, so states at a band's very edge aren't sampled; a negative barrier means that the Fermi level lies in the band, and its size is rough", "VASP supplied the band edges' small steps from the k-mesh to the true extrema, and the spin–orbit shift", "the search could add or remove outer atoms, so the element that meets the contact needn't be the one that usually ends this face"], "caution": "Some of these results are doubtful; see the notes after them.", "electron_barrier_eV": -0.41, "hole_barrier_eV": 1.83, "hse06_band_gap_eV": 1.41, "interface_energy_J_per_m2": 0.08, "interface_energy_with_no_reservoir_J_per_m2": 1.02, "values_are": "means over the cells", "cells_without_a_result": 0, "barrier_standard_error_eV": 0.1, "barrier_standard_error_is": "from the 0.14 eV by which such a contact's cells usually scatter", "chemical_potentials_against_the_elements_eV": {"Cd": -0.76, "Se": -0.76, "Ti": -0.83, "Si": -0.41}, "cells": [{"contact_face": "(010)", "contact_strains_percent": [6.7, 1.6], "area_angstrom2": 81.8, "formula": "Cd35Se41Si48Ti30", "electron_barrier_eV": -0.38, "hole_barrier_eV": 1.79, "interface_energy_J_per_m2": 0.09, "rough_electron_barrier_at_the_opposite_face_eV": -0.05, "k_mesh": [4, 4, 1], "largest_force_eV_per_angstrom": 0.052, "relaxation_settled": true, "thickest_mixed_layer_angstrom": 0.0, "contact_atoms": 78, "contact_atoms_over_3.6_angstrom_from_the_semiconductors": 48, "structure_from_the_learned_potential": {"lattice_angstrom": [[6.519, 3.764, 0.0], [-8.692, 7.528, 0.0], [4.684, 0.143, 41.421]], "species": ["Si", "Si", "Si", "Si", "Si", "Si", "Si", "Si", "Si", "Si", "Si", "Si", "Ti", "Ti", "Ti", "Ti", "Ti", "Ti", "Se", "Se", "Se", "Se", "Se", "Se", "Cd", "Cd", "Cd", "Cd", "Cd", "Se", "Se", "Se", "Se", "Se", "Cd", "Cd", "Cd", "Cd", "Cd", "Se", "Se", "Se", "Se", "Se", "Cd", "Cd", "Cd", "Cd", "Cd", "Se", "Se", "Se", "Se", "Se", "Cd", "Cd", "Cd", "Cd", "Cd", "Se", "Se", "Se", "Se", "Se", "Cd", "Cd", "Cd", "Cd", "Cd", "Se", "Se", "Se", "Se", "Se", "Cd", "Cd", "Cd", "Cd", "Cd", "Se", "Se", "Se", "Se", "Se", "Cd", "Cd", "Cd", "Cd", "Cd", "Se", "Se", "Se", "Se", "Se", "Ti", "Ti", "Ti", "Ti", "Ti", "Ti", "Si", "Si", "Si", "Si", "Si", "Si", "Si", "Si", "Si", "Si", "Si", "Si", "Ti", "Ti", "Ti", "Ti", "Ti", "Ti", "Si", "Si", "Si", "Si", "Si", "Si", "Si", "Si", "Si", "Si", "Si", "Si", "Ti", "Ti", "Ti", "Ti", "Ti", "Ti", "Si", "Si", "Si", "Si", "Si", "Si", "Si", "Si", "Si", "Si", "Si", "Si", "Ti", "Ti", "Ti", "Ti", "Ti", "Ti"], "cartesian_positions_angstrom": [[-3.908, 7.386, -14.915], [-2.101, 4.256, -14.914], [-1.377, 6.759, -14.909], [-4.634, 4.879, -14.906], [-0.652, 9.274, -14.901], [1.162, 6.132, -14.901], [2.974, 2.99, -14.895], [-0.294, 1.122, -14.894], [0.433, 3.621, -14.894], [-6.447, 8.014, -14.894], [3.694, 5.505, -14.894], [-3.19, 9.896, -14.895], [-5.506, 6.448, -12.951], [-0.489, 5.19, -12.948], [-2.289, 8.306, -12.95], [-3.708, 3.332, -12.95], [4.604, 3.938, -12.937], [1.348, 2.05, -12.937], [0.249, 7.689, -11.925], [-8.112, 7.104, -11.901], [2.081, 4.506, -11.9], [-2.985, 5.828, -11.902], [-1.234, 2.747, -11.883], [-4.776, 8.88, -11.882], [-4.336, 7.588, -9.374], [-2.117, 3.744, -9.361], [2.18, 3.825, -9.255], [0.056, -0.02, -9.25], [0.069, 7.571, -9.231], [2.186, 1.309, -8.434], [-4.266, 5.068, -8.454], [-2.152, 8.76, -8.438], [4.395, 5.004, -8.433], [-0.011, 5.055, -8.438], [2.173, 1.255, -5.757], [-4.346, 5.018, -5.757], [-2.173, 8.782, -5.757], [4.346, 5.018, -5.757], [0.0, 5.018, -5.757], [-4.346, 7.528, -4.877], [-2.173, 3.764, -4.877], [0.0, 7.528, -4.877], [0.0, 0.0, -4.877], [2.173, 3.764, -4.877], [-4.346, 7.528, -2.212], [-2.173, 3.764, -2.212], [0.0, 7.528, -2.212], [0.0, 0.0, -2.212], [2.173, 3.764, -2.212], [2.173, 1.255, -1.332], [-4.346, 5.018, -1.332], [-2.173, 8.782, -1.332], [4.346, 5.018, -1.332], [0.0, 5.018, -1.332], [2.173, 1.255, 1.332], [-4.346, 5.018, 1.332], [-2.173, 8.782, 1.332], [4.346, 5.018, 1.332], [0.0, 5.018, 1.332], [-4.346, 7.528, 2.212], [-2.173, 3.764, 2.212], [0.0, 7.528, 2.212], [0.0, 0.0, 2.212], [2.173, 3.764, 2.212], [-4.346, 7.528, 4.877], [-2.173, 3.764, 4.877], [0.0, 7.528, 4.877], [0.0, 0.0, 4.877], [2.173, 3.764, 4.877], [2.173, 1.255, 5.757], [-4.346, 5.018, 5.757], [-2.173, 8.782, 5.757], [4.346, 5.018, 5.757], [0.0, 5.018, 5.757], [2.174, 1.272, 8.387], [-4.374, 5.003, 8.393], [-2.157, 8.767, 8.387], [4.319, 4.999, 8.392], [0.017, 5.026, 8.385], [-2.166, 3.767, 9.22], [0.0, -0.001, 9.241], [-4.346, 7.524, 9.252], [-0.01, 7.51, 9.371], [2.155, 3.76, 9.374], [-2.081, 3.814, 11.827], [0.06, 0.032, 11.853], [-4.29, 7.559, 11.867], [0.068, 7.594, 12.001], [2.269, 3.793, 12.004], [4.424, 5.101, 12.785], [-4.235, 5.034, 12.79], [-2.185, 8.86, 12.885], [-6.463, 8.733, 12.898], [0.001, 5.016, 13.062], [0.901, 3.523, 15.332], [4.232, 5.299, 15.339], [-4.136, 4.738, 15.341], [-0.818, 6.497, 15.34], [-2.632, 9.649, 15.359], [-5.974, 7.91, 15.359], [-0.114, 9.103, 15.681], [3.506, 2.84, 15.684], [0.2, 0.936, 15.69], [-3.412, 7.196, 15.691], [1.739, 5.996, 15.714], [-1.653, 4.037, 15.73], [-7.558, 6.898, 17.324], [-4.3, 8.782, 17.326], [2.585, 4.391, 17.328], [0.774, 7.528, 17.328], [-0.68, 2.505, 17.337], [-2.494, 5.644, 17.338], [1.848, 1.898, 17.903], [-1.756, 8.14, 17.903], [-5.03, 6.283, 17.91], [5.121, 3.756, 17.91], [0.046, 5.018, 17.922], [-3.214, 3.137, 17.928], [-2.667, 9.722, 19.865], [4.214, 5.332, 19.869], [-4.121, 4.713, 19.869], [-5.932, 7.85, 19.865], [0.951, 3.455, 19.872], [-0.858, 6.589, 19.872], [-3.396, 7.216, 19.89], [3.487, 2.823, 19.89], [1.678, 5.962, 19.899], [-0.136, 9.098, 19.889], [0.228, 0.941, 19.89], [-1.586, 4.078, 19.899], [-4.299, 8.782, 21.847], [2.584, 4.388, 21.85], [0.77, 7.531, 21.85], [-7.559, 6.9, 21.847], [-0.676, 2.506, 21.85], [-2.49, 5.648, 21.85], [-1.766, 8.157, 22.414], [5.118, 3.763, 22.414], [-3.213, 3.138, 22.414], [-5.025, 6.276, 22.414], [1.857, 1.882, 22.414], [0.046, 5.019, 22.414], [-2.668, 9.724, 23.986], [4.215, 5.332, 23.984], [-4.117, 4.707, 23.984], [-5.928, 7.842, 23.986], [0.954, 3.45, 23.985], [-0.858, 6.588, 23.984], [-0.135, 9.1, 24.556], [0.23, 0.94, 24.563], [-1.581, 4.08, 24.558], [-3.394, 7.218, 24.562], [3.49, 2.822, 24.557], [1.678, 5.961, 24.548]]}, "structure_relaxed_in_r2scan": {"lattice_angstrom": [[6.519, 3.764, 0.0], [-8.692, 7.528, 0.0], [4.685, 0.145, 41.399]], "species": ["Si", "Si", "Si", "Si", "Si", "Si", "Si", "Si", "Si", "Si", "Si", "Si", "Ti", "Ti", "Ti", "Ti", "Ti", "Ti", "Se", "Se", "Se", "Se", "Se", "Se", "Cd", "Cd", "Cd", "Cd", "Cd", "Se", "Se", "Se", "Se", "Se", "Cd", "Cd", "Cd", "Cd", "Cd", "Se", "Se", "Se", "Se", "Se", "Cd", "Cd", "Cd", "Cd", "Cd", "Se", "Se", "Se", "Se", "Se", "Cd", "Cd", "Cd", "Cd", "Cd", "Se", "Se", "Se", "Se", "Se", "Cd", "Cd", "Cd", "Cd", "Cd", "Se", "Se", "Se", "Se", "Se", "Cd", "Cd", "Cd", "Cd", "Cd", "Se", "Se", "Se", "Se", "Se", "Cd", "Cd", "Cd", "Cd", "Cd", "Se", "Se", "Se", "Se", "Se", "Ti", "Ti", "Ti", "Ti", "Ti", "Ti", "Si", "Si", "Si", "Si", "Si", "Si", "Si", "Si", "Si", "Si", "Si", "Si", "Ti", "Ti", "Ti", "Ti", "Ti", "Ti", "Si", "Si", "Si", "Si", "Si", "Si", "Si", "Si", "Si", "Si", "Si", "Si", "Ti", "Ti", "Ti", "Ti", "Ti", "Ti", "Si", "Si", "Si", "Si", "Si", "Si", "Si", "Si", "Si", "Si", "Si", "Si", "Ti", "Ti", "Ti", "Ti", "Ti", "Ti"], "cartesian_positions_angstrom": [[-3.91, 7.378, -14.896], [-2.107, 4.253, -14.895], [-1.379, 6.757, -14.898], [-4.636, 4.876, -14.894], [-0.657, 9.269, -14.872], [1.158, 6.126, -14.872], [2.973, 2.98, -14.872], [-0.301, 1.121, -14.871], [0.43, 3.617, -14.879], [-6.449, 8.01, -14.879], [3.69, 5.503, -14.879], [-3.194, 9.893, -14.88], [-5.503, 6.448, -12.96], [-0.51, 5.186, -12.96], [-2.304, 8.291, -12.961], [-3.711, 3.34, -12.958], [4.594, 3.933, -12.951], [1.339, 2.049, -12.952], [0.248, 7.692, -11.917], [-8.13, 7.119, -11.891], [2.083, 4.488, -11.889], [-2.988, 5.83, -11.894], [-1.258, 2.762, -11.866], [-4.778, 8.858, -11.868], [-4.322, 7.588, -9.419], [-2.111, 3.754, -9.406], [2.19, 3.829, -9.275], [0.066, -0.013, -9.271], [0.076, 7.576, -9.249], [2.2, 1.311, -8.406], [-4.257, 5.072, -8.429], [-2.146, 8.762, -8.41], [4.405, 5.012, -8.405], [-0.005, 5.058, -8.409], [2.173, 1.255, -5.757], [-4.346, 5.018, -5.757], [-2.173, 8.782, -5.757], [4.346, 5.018, -5.757], [0.0, 5.018, -5.757], [-4.346, 7.528, -4.877], [-2.173, 3.764, -4.877], [0.0, 7.528, -4.877], [0.0, 0.0, -4.877], [2.173, 3.764, -4.877], [-4.346, 7.528, -2.212], [-2.173, 3.764, -2.212], [0.0, 7.528, -2.212], [0.0, 0.0, -2.212], [2.173, 3.764, -2.212], [2.173, 1.255, -1.332], [-4.346, 5.018, -1.332], [-2.173, 8.782, -1.332], [4.346, 5.018, -1.332], [0.0, 5.018, -1.332], [2.173, 1.255, 1.332], [-4.346, 5.018, 1.332], [-2.173, 8.782, 1.332], [4.346, 5.018, 1.332], [0.0, 5.018, 1.332], [-4.346, 7.528, 2.212], [-2.173, 3.764, 2.212], [0.0, 7.528, 2.212], [0.0, 0.0, 2.212], [2.173, 3.764, 2.212], [-4.346, 7.528, 4.877], [-2.173, 3.764, 4.877], [0.0, 7.528, 4.877], [0.0, 0.0, 4.877], [2.173, 3.764, 4.877], [2.173, 1.255, 5.757], [-4.346, 5.018, 5.757], [-2.173, 8.782, 5.757], [4.346, 5.018, 5.757], [0.0, 5.018, 5.757], [2.171, 1.286, 8.415], [-4.381, 5.005, 8.424], [-2.149, 8.761, 8.415], [4.316, 4.993, 8.424], [0.031, 5.034, 8.412], [-2.16, 3.77, 9.197], [0.004, -0.006, 9.242], [-4.349, 7.531, 9.249], [-0.009, 7.511, 9.38], [2.156, 3.762, 9.385], [-2.086, 3.813, 11.833], [0.067, 0.03, 11.888], [-4.286, 7.568, 11.896], [0.08, 7.584, 12.072], [2.266, 3.803, 12.079], [4.435, 5.109, 12.743], [-4.224, 5.042, 12.747], [-2.183, 8.85, 12.879], [-6.47, 8.737, 12.889], [-0.015, 5.011, 13.03], [0.917, 3.515, 15.312], [4.219, 5.324, 15.333], [-4.124, 4.719, 15.335], [-0.822, 6.518, 15.318], [-2.645, 9.673, 15.378], [-5.962, 7.895, 15.377], [-0.108, 9.103, 15.696], [3.508, 2.846, 15.692], [0.194, 0.934, 15.716], [-3.414, 7.193, 15.716], [1.735, 5.994, 15.678], [-1.642, 4.043, 15.703], [-7.562, 6.896, 17.316], [-4.307, 8.785, 17.315], [2.569, 4.394, 17.304], [0.768, 7.515, 17.306], [-0.674, 2.521, 17.319], [-2.478, 5.644, 17.32], [1.859, 1.88, 17.939], [-1.768, 8.158, 17.938], [-5.025, 6.267, 17.934], [5.112, 3.767, 17.935], [0.04, 5.016, 17.952], [-3.215, 3.136, 17.937], [-2.672, 9.723, 19.874], [4.212, 5.331, 19.873], [-4.12, 4.707, 19.873], [-5.93, 7.841, 19.874], [0.953, 3.449, 19.867], [-0.862, 6.589, 19.867], [-3.396, 7.215, 19.873], [3.486, 2.822, 19.874], [1.676, 5.959, 19.875], [-0.137, 9.096, 19.875], [0.227, 0.939, 19.874], [-1.584, 4.078, 19.879], [-4.301, 8.782, 21.858], [2.583, 4.391, 21.858], [0.771, 7.529, 21.858], [-7.56, 6.9, 21.858], [-0.679, 2.508, 21.858], [-2.492, 5.647, 21.857], [-1.768, 8.157, 22.401], [5.116, 3.764, 22.401], [-3.213, 3.137, 22.4], [-5.024, 6.274, 22.401], [1.857, 1.879, 22.401], [0.044, 5.018, 22.396], [-2.672, 9.724, 23.995], [4.212, 5.332, 23.992], [-4.118, 4.706, 23.992], [-5.93, 7.84, 23.995], [0.95, 3.449, 23.989], [-0.861, 6.587, 23.988], [-0.136, 9.095, 24.529], [0.228, 0.939, 24.536], [-1.583, 4.078, 24.53], [-3.396, 7.216, 24.537], [3.486, 2.822, 24.53], [1.676, 5.959, 24.519]]}}, {"contact_face": "(010)", "contact_strains_percent": [5.6, 2.7], "area_angstrom2": 81.8, "formula": "Cd35Se41Si48Ti30", "electron_barrier_eV": -0.44, "hole_barrier_eV": 1.86, "interface_energy_J_per_m2": 0.07, "rough_electron_barrier_at_the_opposite_face_eV": -0.05, "k_mesh": [4, 4, 1], "largest_force_eV_per_angstrom": 0.076, "relaxation_settled": true, "thickest_mixed_layer_angstrom": 0.0, "contact_atoms": 78, "contact_atoms_over_3.6_angstrom_from_the_semiconductors": 48, "structure_from_the_learned_potential": {"lattice_angstrom": [[6.519, 3.764, 0.0], [-8.692, 7.528, 0.0], [6.122, -2.316, 41.471]], "species": ["Si", "Si", "Si", "Si", "Si", "Si", "Si", "Si", "Si", "Si", "Si", "Si", "Ti", "Ti", "Ti", "Ti", "Ti", "Ti", "Se", "Se", "Se", "Se", "Se", "Se", "Cd", "Cd", "Cd", "Cd", "Cd", "Se", "Se", "Se", "Se", "Se", "Cd", "Cd", "Cd", "Cd", "Cd", "Se", "Se", "Se", "Se", "Se", "Cd", "Cd", "Cd", "Cd", "Cd", "Se", "Se", "Se", "Se", "Se", "Cd", "Cd", "Cd", "Cd", "Cd", "Se", "Se", "Se", "Se", "Se", "Cd", "Cd", "Cd", "Cd", "Cd", "Se", "Se", "Se", "Se", "Se", "Cd", "Cd", "Cd", "Cd", "Cd", "Se", "Se", "Se", "Se", "Se", "Cd", "Cd", "Cd", "Cd", "Cd", "Se", "Se", "Se", "Se", "Se", "Ti", "Ti", "Ti", "Ti", "Ti", "Ti", "Si", "Si", "Si", "Si", "Si", "Si", "Si", "Si", "Si", "Si", "Si", "Si", "Ti", "Ti", "Ti", "Ti", "Ti", "Ti", "Si", "Si", "Si", "Si", "Si", "Si", "Si", "Si", "Si", "Si", "Si", "Si", "Ti", "Ti", "Ti", "Ti", "Ti", "Ti", "Si", "Si", "Si", "Si", "Si", "Si", "Si", "Si", "Si", "Si", "Si", "Si", "Ti", "Ti", "Ti", "Ti", "Ti", "Ti"], "cartesian_positions_angstrom": [[-3.527, 10.485, -14.928], [-6.784, 8.605, -14.923], [3.353, 6.093, -14.913], [-1.717, 7.347, -14.914], [0.096, 4.211, -14.912], [-4.975, 5.468, -14.912], [-4.251, 7.983, -14.898], [2.634, 3.584, -14.897], [-0.629, 1.709, -14.884], [-0.988, 9.859, -14.885], [0.824, 6.716, -14.879], [-2.444, 4.849, -14.879], [-5.856, 7.06, -12.952], [4.254, 4.505, -12.95], [1.036, 2.646, -12.95], [-2.639, 8.915, -12.95], [-4.065, 3.902, -12.939], [-0.804, 5.778, -12.938], [-8.422, 7.655, -11.926], [-0.072, 8.234, -11.903], [-1.572, 3.305, -11.9], [-5.132, 9.549, -11.901], [-3.382, 6.472, -11.884], [1.764, 5.078, -11.882], [-4.29, 7.511, -9.372], [2.181, 3.826, -9.365], [-2.118, 3.742, -9.255], [0.01, 7.588, -9.252], [6.589, 3.804, -9.231], [2.252, 1.305, -8.454], [-4.295, 5.008, -8.434], [-2.183, 8.816, -8.439], [4.37, 4.994, -8.438], [0.01, 5.073, -8.434], [2.173, 1.255, -5.757], [-4.346, 5.018, -5.757], [-2.173, 8.782, -5.757], [4.346, 5.018, -5.757], [0.0, 5.018, -5.757], [-4.346, 7.528, -4.877], [-2.173, 3.764, -4.877], [0.0, 7.528, -4.877], [0.0, 0.0, -4.877], [2.173, 3.764, -4.877], [-4.346, 7.528, -2.212], [-2.173, 3.764, -2.212], [0.0, 7.528, -2.212], [0.0, 0.0, -2.212], [2.173, 3.764, -2.212], [2.173, 1.255, -1.332], [-4.346, 5.018, -1.332], [-2.173, 8.782, -1.332], [4.346, 5.018, -1.332], [0.0, 5.018, -1.332], [2.173, 1.255, 1.332], [-4.346, 5.018, 1.332], [-2.173, 8.782, 1.332], [4.346, 5.018, 1.332], [0.0, 5.018, 1.332], [-4.346, 7.528, 2.212], [-2.173, 3.764, 2.212], [0.0, 7.528, 2.212], [0.0, 0.0, 2.212], [2.173, 3.764, 2.212], [-4.346, 7.528, 4.877], [-2.173, 3.764, 4.877], [0.0, 7.528, 4.877], [0.0, 0.0, 4.877], [2.173, 3.764, 4.877], [2.173, 1.255, 5.757], [-4.346, 5.018, 5.757], [-2.173, 8.782, 5.757], [4.346, 5.018, 5.757], [0.0, 5.018, 5.757], [2.149, 1.239, 8.393], [-4.336, 5.006, 8.388], [-2.174, 8.796, 8.388], [4.359, 5.023, 8.385], [-0.024, 5.006, 8.393], [2.179, 3.766, 9.232], [-4.348, 7.526, 9.251], [-0.002, 7.526, 9.261], [-2.184, 3.748, 9.358], [6.501, 3.761, 9.365], [2.265, 3.816, 11.844], [-4.278, 7.548, 11.864], [0.049, 7.574, 11.878], [-2.089, 3.821, 11.984], [-8.599, 7.577, 11.992], [2.255, 1.334, 12.79], [0.109, 5.041, 12.794], [-4.342, 5.078, 12.887], [-2.125, 8.756, 12.899], [4.349, 5.021, 13.058], [5.27, 3.522, 15.301], [-2.984, 2.76, 15.306], [0.228, 4.734, 15.342], [2.061, 1.559, 15.341], [-4.796, 5.906, 15.344], [-1.61, 7.911, 15.344], [-2.275, 5.342, 15.739], [-7.352, 6.613, 15.742], [0.955, 7.203, 15.745], [-4.131, 8.48, 15.746], [-0.444, 2.228, 15.773], [2.731, 4.06, 15.785], [-2.494, 9.452, 17.294], [-3.91, 4.376, 17.297], [4.403, 5.03, 17.299], [-0.675, 6.299, 17.33], [-5.731, 7.528, 17.332], [1.142, 3.148, 17.368], [-3.201, 6.912, 17.946], [0.058, 8.795, 17.946], [0.418, 0.639, 17.953], [-1.391, 3.773, 17.953], [1.871, 5.658, 17.956], [3.681, 2.523, 17.956], [2.048, 1.58, 19.897], [5.308, 3.463, 19.89], [0.238, 4.716, 19.896], [-3.022, 2.834, 19.89], [-1.575, 7.855, 19.887], [-4.832, 5.969, 19.887], [-4.106, 8.484, 19.939], [-7.368, 6.601, 19.938], [2.778, 4.094, 19.945], [-0.489, 2.208, 19.944], [0.964, 7.23, 19.939], [-2.297, 5.346, 19.938], [-5.732, 7.537, 21.886], [-2.475, 9.422, 21.888], [1.147, 3.146, 21.889], [4.409, 5.029, 21.892], [-0.665, 6.286, 21.885], [-3.921, 4.402, 21.887], [3.682, 2.52, 22.49], [0.422, 0.638, 22.49], [1.871, 5.658, 22.487], [-1.39, 3.776, 22.488], [0.059, 8.795, 22.485], [-3.201, 6.913, 22.487], [2.052, 1.58, 23.999], [5.311, 3.463, 24.0], [0.241, 4.717, 23.996], [-3.018, 2.836, 23.998], [-1.571, 7.856, 23.995], [-4.83, 5.973, 23.996], [2.776, 4.089, 24.605], [-0.482, 2.208, 24.611], [0.965, 7.228, 24.597], [-2.293, 5.347, 24.606], [-7.366, 6.601, 24.605], [-4.106, 8.483, 24.61]]}, "structure_relaxed_in_r2scan": {"lattice_angstrom": [[6.519, 3.764, 0.0], [-8.692, 7.528, 0.0], [6.122, -2.317, 41.421]], "species": ["Si", "Si", "Si", "Si", "Si", "Si", "Si", "Si", "Si", "Si", "Si", "Si", "Ti", "Ti", "Ti", "Ti", "Ti", "Ti", "Se", "Se", "Se", "Se", "Se", "Se", "Cd", "Cd", "Cd", "Cd", "Cd", "Se", "Se", "Se", "Se", "Se", "Cd", "Cd", "Cd", "Cd", "Cd", "Se", "Se", "Se", "Se", "Se", "Cd", "Cd", "Cd", "Cd", "Cd", "Se", "Se", "Se", "Se", "Se", "Cd", "Cd", "Cd", "Cd", "Cd", "Se", "Se", "Se", "Se", "Se", "Cd", "Cd", "Cd", "Cd", "Cd", "Se", "Se", "Se", "Se", "Se", "Cd", "Cd", "Cd", "Cd", "Cd", "Se", "Se", "Se", "Se", "Se", "Cd", "Cd", "Cd", "Cd", "Cd", "Se", "Se", "Se", "Se", "Se", "Ti", "Ti", "Ti", "Ti", "Ti", "Ti", "Si", "Si", "Si", "Si", "Si", "Si", "Si", "Si", "Si", "Si", "Si", "Si", "Ti", "Ti", "Ti", "Ti", "Ti", "Ti", "Si", "Si", "Si", "Si", "Si", "Si", "Si", "Si", "Si", "Si", "Si", "Si", "Ti", "Ti", "Ti", "Ti", "Ti", "Ti", "Si", "Si", "Si", "Si", "Si", "Si", "Si", "Si", "Si", "Si", "Si", "Si", "Ti", "Ti", "Ti", "Ti", "Ti", "Ti"], "cartesian_positions_angstrom": [[-3.53, 10.482, -14.907], [-6.788, 8.601, -14.906], [3.347, 6.091, -14.89], [-1.722, 7.343, -14.888], [0.091, 4.207, -14.888], [-4.981, 5.465, -14.89], [-4.258, 7.979, -14.887], [2.63, 3.576, -14.886], [-0.636, 1.704, -14.863], [-0.994, 9.851, -14.862], [0.821, 6.705, -14.862], [-2.453, 4.847, -14.863], [-5.86, 7.066, -12.958], [4.237, 4.491, -12.958], [1.038, 2.642, -12.958], [-2.662, 8.911, -12.959], [-4.076, 3.899, -12.95], [-0.815, 5.773, -12.949], [-8.425, 7.658, -11.917], [-0.071, 8.216, -11.892], [-1.594, 3.32, -11.888], [-5.136, 9.549, -11.893], [-3.408, 6.488, -11.866], [1.762, 5.052, -11.867], [-4.28, 7.523, -9.421], [2.194, 3.828, -9.405], [-2.108, 3.749, -9.277], [0.022, 7.596, -9.273], [6.599, 3.81, -9.252], [2.264, 1.31, -8.429], [-4.284, 5.017, -8.405], [-2.176, 8.82, -8.409], [4.378, 4.998, -8.408], [0.022, 5.078, -8.404], [2.173, 1.255, -5.757], [-4.346, 5.018, -5.757], [-2.173, 8.782, -5.757], [4.346, 5.018, -5.757], [0.0, 5.018, -5.757], [-4.346, 7.528, -4.877], [-2.173, 3.764, -4.877], [0.0, 7.528, -4.877], [0.0, 0.0, -4.877], [2.173, 3.764, -4.877], [-4.346, 7.528, -2.212], [-2.173, 3.764, -2.212], [0.0, 7.528, -2.212], [0.0, 0.0, -2.212], [2.173, 3.764, -2.212], [2.173, 1.255, -1.332], [-4.346, 5.018, -1.332], [-2.173, 8.782, -1.332], [4.346, 5.018, -1.332], [0.0, 5.018, -1.332], [2.173, 1.255, 1.332], [-4.346, 5.018, 1.332], [-2.173, 8.782, 1.332], [4.346, 5.018, 1.332], [0.0, 5.018, 1.332], [-4.346, 7.528, 2.212], [-2.173, 3.764, 2.212], [0.0, 7.528, 2.212], [0.0, 0.0, 2.212], [2.173, 3.764, 2.212], [-4.346, 7.528, 4.877], [-2.173, 3.764, 4.877], [0.0, 7.528, 4.877], [0.0, 0.0, 4.877], [2.173, 3.764, 4.877], [2.173, 1.255, 5.757], [-4.346, 5.018, 5.757], [-2.173, 8.782, 5.757], [4.346, 5.018, 5.757], [0.0, 5.018, 5.757], [2.15, 1.236, 8.42], [-4.323, 5.001, 8.413], [-2.173, 8.813, 8.413], [4.375, 5.032, 8.409], [-0.026, 5.01, 8.42], [2.188, 3.772, 9.216], [-4.34, 7.524, 9.251], [-0.001, 7.534, 9.258], [-2.175, 3.751, 9.373], [6.508, 3.767, 9.381], [2.281, 3.828, 11.852], [-4.251, 7.554, 11.895], [0.069, 7.597, 11.904], [-2.059, 3.815, 12.053], [-8.587, 7.602, 12.064], [2.29, 1.351, 12.767], [0.136, 5.065, 12.77], [-4.324, 5.076, 12.886], [-2.118, 8.772, 12.897], [4.35, 5.024, 13.04], [5.279, 3.506, 15.306], [-2.997, 2.779, 15.31], [0.23, 4.723, 15.328], [2.052, 1.567, 15.326], [-4.814, 5.933, 15.347], [-1.6, 7.886, 15.348], [-2.283, 5.334, 15.781], [-7.367, 6.613, 15.781], [0.954, 7.204, 15.802], [-4.132, 8.483, 15.801], [-0.462, 2.218, 15.793], [2.74, 4.066, 15.811], [-2.485, 9.43, 17.319], [-3.922, 4.39, 17.318], [4.399, 5.025, 17.323], [-0.673, 6.273, 17.341], [-5.748, 7.539, 17.341], [1.134, 3.14, 17.358], [-3.208, 6.907, 17.948], [0.049, 8.789, 17.947], [0.401, 0.63, 17.953], [-1.406, 3.762, 17.954], [1.88, 5.653, 17.955], [3.683, 2.53, 17.956], [2.044, 1.579, 19.896], [5.305, 3.46, 19.899], [0.236, 4.71, 19.895], [-3.024, 2.831, 19.898], [-1.577, 7.85, 19.89], [-4.836, 5.968, 19.89], [-4.113, 8.478, 19.929], [-7.372, 6.599, 19.93], [2.772, 4.086, 19.937], [-0.491, 2.206, 19.935], [0.96, 7.221, 19.929], [-2.299, 5.341, 19.93], [-5.742, 7.538, 21.876], [-2.482, 9.417, 21.878], [1.141, 3.145, 21.879], [4.402, 5.028, 21.882], [-0.671, 6.281, 21.875], [-3.93, 4.402, 21.877], [3.676, 2.518, 22.457], [0.417, 0.636, 22.458], [1.866, 5.654, 22.453], [-1.393, 3.773, 22.456], [0.054, 8.793, 22.453], [-3.206, 6.911, 22.456], [2.047, 1.577, 24.008], [5.307, 3.459, 24.008], [0.237, 4.713, 24.004], [-3.022, 2.832, 24.006], [-1.575, 7.85, 24.005], [-4.835, 5.971, 24.005], [2.773, 4.087, 24.563], [-0.486, 2.203, 24.57], [0.962, 7.224, 24.553], [-2.298, 5.342, 24.564], [-7.371, 6.596, 24.564], [-4.112, 8.48, 24.569]]}}], "notes_on_the_results": {"notes": ["in cells 1 and 2 the two interfaces together are rich in the semiconductor's anions, as the search could choose among a face's endings and add atoms; a real contact with fewer to draw on could have another barrier", "at electron barriers under 0.16 eV the Fermi level is inside r²SCAN's own conduction band, whose electrons may hold the barrier up", "the search could add or remove atoms at the chemical potentials given, as if from a reservoir, and the interface energy includes what that gained; had the two crystals been their only source, with pure elements left over, the same cells would give 1.02 J/m², or less if those elements reacted in turn", "the calculated gap is 0.2 to 0.4 eV narrower than the measured one"]}, "run_times": ["structure search with the learned potential PET-MAD, 3 runs (100 to 154 atoms): 622 to 1,244 s each on 16 vCPUs (AMD EPYC).", "r²SCAN relaxation in our DFT code, 2 runs (154 atoms): 295 to 521 s each on 16 vCPUs (AMD EPYC, Intel Xeon).", "r²SCAN single point in our DFT code (154 atoms): 347 s on 60 vCPUs (AMD EPYC).", "r²SCAN single point in our DFT code (154 atoms): 228 s on 60 vCPUs (AMD EPYC)."]}